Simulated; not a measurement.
{"material": "amorphous SiO₂/largely crystalline HfO₂ with an oxide layer of 75% La and 25% Ba", "family": "dipole layers between amorphous silica and largely crystalline hafnia", "design": {"dopant": "La", "codopant": "Ba", "share": 25}, "added_cations_1e14_per_cm2": {"Ba": 1.81, "La": 5.44}, "method": "Learned potentials made this structure. NEP89 quenched the two films, and PET-MAD relaxed them, and then, with every mass set to 25 u, melted the middle of the stack at 5000 K, held it at 3200 K for 4.5 ps, cooled it to 1400 K in 9 ps and then to 100 K, and relaxed it. r²SCAN at 500 eV (PAW, Γ point, dipole correction) then relaxed it for up to 12 steps, towards 0.12 eV/Å. Atoms tagged 0 stayed where the potentials put them, and those tagged 2 moved as one body. The undoped stacks' and crystalline oxides' values were calculated beforehand in the DFT code, with the same PAW files. A threshold shift is the vacuum step of a blank, which is the same stack with a layer of HfO₂, less this stack's.", "check_against_measurements": "This method missed its check: for six elements, differences between mean shifts were 0.32 V off, where 0.25 was allowed and predicting no change gives 0.44. That supports a large change's direction, and not its size. The other quantities are unchecked. No measured shift was compared for Ba.", "limits": "There is no silicon channel, gate metal or fixed charge, and the layer was put at the interface by hand. The potentials have no explicit long-range electrostatics. PET-MAD's energies favour large dipoles more than r²SCAN's do, so it probably exaggerates differences between layers. The slab's free faces can set its gap. The melt's height is fixed by an assumed volume for each oxide, which the added thickness mostly repeats.", "note": "This is one small glass. Its step scatters from glass to glass by 0.6 to 1.2 V, depending on the layer, so only the mean of many is a prediction. A state's shares are as the DFT code divides it among the atoms, and another division would give other shares.", "zero_of_the_shifts": "The blank only adds HfO₂ to HfO₂, which should shift nothing, yet its vacuum step lies 0.26 ± 0.05 V from that of the stack with no layer, for an unknown cause. So the zero of these shifts is unsure by about that much, and those from the blank were mostly more negative than the measured ones.", "threshold_shift_of_all_cells_V": {"mean": -0.888, "standard_error": 0.074, "cells": 128, "mean_from_the_stack_with_no_layer": -0.624}, "r2SCAN": {"vacuum_step_hafnia_less_silica_eV": -0.384, "slab_gap_eV": 3.889, "highest_filled_state_shares": {"Si": 0.0, "O": 0.96, "Hf": 0.04, "La": 0.0, "Ba": 0.0}, "lowest_empty_state_shares": {"Si": 0.02, "O": 0.38, "Hf": 0.12, "La": 0.46, "Ba": 0.02}, "threshold_shift_V": -2.018, "largest_force_left_eV_per_angstrom": 0.075, "dopants": {"Ba": {"effective_coordination_number": 4.55, "oxygen_bond_angstrom": 2.69, "share_of_its_oxygens_on_Si": 1.0, "share_of_its_oxygens_on_Hf": 0.0}, "La": {"effective_coordination_number": 6.1, "oxygen_bond_angstrom": 2.485, "share_of_its_oxygens_on_Si": 0.36, "share_of_its_oxygens_on_Hf": 0.7}}, "Si_O_Si_bridges": 41, "oxygens_on_one_Si": 14, "O_O_bonds": 0}, "structure_from_the_learned_potentials": {"cell_angstrom": [10.5, 10.5, 30.0], "elements": "Si O O O O O Si Si Si O O Si O O O O Si O Si O O Si Si O O O Si O O Si O O Si Si O Si O Si O O Si Si Si O O O O O Si O O O O O O O O O Si O O O Si O Si O Si O O O Si O Hf Hf Hf O O O O O O O O O O O O Hf Hf Hf O O Hf Hf Hf O Hf Hf O Hf Hf O O O O O Hf O O O Hf Hf O Hf O O O Hf O Hf O O O O O O O O Hf O O O O O O Hf Hf Hf O Hf O O O O O La O Ba O O O O Ba O La La O O La O La O La", "tags": "1110001011101001010110000001010001111000110010010101001010110110100101012222112221122111111211222121212111221111211122122111122222122121222111221111111111111111111", "positions_angstrom": [[9.413, 5.239, 11.588], [9.037, 4.966, 10.041], [6.238, 1.126, 10.587], [1.648, 9.165, 5.855], [3.771, 7.743, 5.477], [7.476, 1.032, 6.118], [2.982, 2.344, 12.553], [8.667, 5.42, 8.531], [4.601, 2.312, 15.123], [3.915, 2.948, 13.73], [6.168, 3.578, 11.373], [5.131, 8.196, 6.264], [1.736, 3.369, 12.212], [7.151, 5.95, 8.412], [3.136, 3.356, 7.421], [9.976, 7.856, 13.612], [9.757, 3.975, 6.509], [4.275, 3.37, 16.317], [4.71, 3.02, 7.393], [3.869, 2.249, 11.207], [1.903, 4.294, 9.668], [0.182, 9.459, 6.471], [2.316, 7.725, 6.174], [6.136, 0.165, 8.141], [9.752, 8.157, 6.134], [8.655, 4.036, 7.698], [6.038, 0.501, 6.581], [1.016, 8.989, 11.599], [9.465, 2.635, 5.704], [1.869, 4.71, 11.254], [4.958, 1.707, 6.455], [1.26, 6.576, 5.754], [10.224, 6.617, 6.319], [4.409, 8.844, 10.921], [10.233, 0.439, 13.003], [5.336, 2.529, 10.524], [4.014, 1.162, 18.246], [5.891, 5.716, 7.423], [1.317, 1.88, 8.722], [0.708, 3.971, 7.226], [5.704, 10.375, 9.665], [1.018, 0.597, 14.039], [0.189, 0.71, 8.881], [9.818, 6.382, 7.89], [7.294, 7.948, 13.659], [0.458, 9.828, 8.047], [9.933, 0.17, 5.755], [8.475, 6.557, 11.886], [9.016, 1.282, 6.472], [3.038, 5.603, 11.889], [6.062, 6.858, 6.249], [10.27, 0.49, 10.407], [9.345, 1.273, 8.092], [4.539, 5.926, 8.314], [6.03, 8.945, 10.455], [2.402, 7.455, 7.784], [8.799, 9.233, 11.759], [9.585, 5.311, 5.581], [10.276, 9.973, 11.661], [3.66, 7.606, 10.15], [4.741, 8.423, 7.835], [4.119, 8.527, 12.445], [7.073, 7.284, 15.163], [5.104, 2.772, 8.937], [8.64, 7.931, 12.725], [5.697, 9.625, 5.758], [1.774, 3.389, 8.291], [0.529, 5.635, 11.602], [5.662, 4.224, 6.823], [6.225, 2.445, 14.984], [3.788, 7.325, 8.591], [4.089, 10.222, 10.058], [4.548, 4.578, 24.083], [8.048, 9.83, 24.101], [6.297, 1.913, 22.986], [8.048, 0.798, 22.709], [0.962, 8.335, 17.312], [6.742, 7.11, 18.281], [6.299, 8.536, 24.47], [4.549, 3.325, 22.498], [8.051, 8.58, 22.516], [8.954, 3.479, 16.112], [0.619, 1.709, 15.131], [6.295, 5.725, 24.515], [6.294, 0.479, 24.522], [0.968, 6.481, 15.331], [1.917, 9.55, 19.937], [1.129, 5.333, 20.573], [3.895, 9.784, 20.702], [10.357, 8.262, 15.608], [6.314, 6.944, 20.933], [4.548, 0.797, 22.701], [2.054, 6.317, 17.111], [1.021, 0.964, 20.089], [4.547, 9.832, 24.098], [1.047, 0.799, 22.702], [1.047, 4.579, 24.088], [8.259, 3.263, 20.358], [4.55, 8.577, 22.514], [4.879, 7.474, 17.617], [8.046, 4.577, 24.086], [7.792, 2.464, 18.516], [2.797, 0.482, 24.519], [3.386, 7.715, 16.267], [8.955, 7.942, 18.745], [5.625, 10.4, 20.303], [2.799, 7.168, 22.995], [9.794, 3.286, 24.461], [9.873, 1.986, 20.793], [1.772, 4.324, 16.845], [5.919, 1.401, 19.075], [0.349, 8.362, 19.386], [9.8, 8.538, 24.471], [8.036, 6.558, 20.038], [3.899, 5.822, 18.073], [8.532, 7.263, 15.924], [8.048, 6.053, 22.703], [9.797, 1.916, 22.99], [9.606, 4.816, 20.365], [9.799, 7.169, 22.996], [2.799, 5.726, 24.516], [2.734, 6.571, 20.958], [2.899, 1.134, 20.916], [9.981, 7.233, 20.886], [2.268, 0.979, 13.051], [2.799, 3.286, 24.454], [1.043, 3.326, 22.504], [9.799, 0.481, 24.523], [2.798, 1.915, 22.984], [8.047, 3.326, 22.501], [3.959, 0.868, 15.396], [9.797, 5.726, 24.516], [1.049, 6.05, 22.702], [5.043, 3.364, 18.772], [1.048, 8.576, 22.514], [7.744, 8.853, 17.455], [1.048, 9.833, 24.097], [6.298, 7.168, 22.994], [6.296, 3.284, 24.455], [3.107, 3.088, 18.048], [6.495, 2.296, 20.847], [2.43, 4.012, 19.792], [4.549, 6.051, 22.697], [2.798, 8.538, 24.468], [10.162, 10.298, 19.083], [6.671, 4.069, 16.876], [9.154, 9.774, 16.248], [5.598, 5.762, 12.434], [4.137, 8.803, 18.797], [1.273, 9.631, 14.753], [1.397, 1.761, 18.289], [6.361, 5.856, 15.114], [7.729, 1.974, 12.93], [7.023, 0.078, 17.922], [9.508, 1.388, 17.283], [2.018, 7.587, 12.967], [7.173, 4.827, 19.546], [9.188, 4.138, 12.726], [2.899, 10.103, 16.95], [1.032, 6.393, 18.854], [4.729, 5.044, 20.417], [6.212, 8.351, 16.074], [0.202, 4.107, 14.97]]}, "structure_after_r2SCAN": {"cell_angstrom": [10.5, 10.5, 30.0], "elements": "Si O O O O O Si Si Si O O Si O O O O Si O Si O O Si Si O O O Si O O Si O O Si Si O Si O Si O O Si Si Si O O O O O Si O O O O O O O O O Si O O O Si O Si O Si O O O Si O Hf Hf Hf O O O O O O O O O O O O Hf Hf Hf O O Hf Hf Hf O Hf Hf O Hf Hf O O O O O Hf O O O Hf Hf O Hf O O O Hf O Hf O O O O O O O O Hf O O O O O O Hf Hf Hf O Hf O O O O O La O Ba O O O O Ba O La La O O La O La O La", "tags": "1110001011101001010110000001010001111000110010010101001010110110100101012222112221122111111211222121212111221111211122122111122222122121222111221111111111111111111", "positions_angstrom": [[9.452, 5.32, 11.528], [9.066, 4.926, 10.013], [6.269, 1.166, 10.581], [1.648, 9.165, 5.855], [3.771, 7.743, 5.477], [7.476, 1.032, 6.118], [3.014, 2.448, 12.498], [8.667, 5.42, 8.531], [4.729, 2.514, 14.982], [3.927, 3.143, 13.641], [6.232, 3.642, 11.314], [5.131, 8.196, 6.264], [1.733, 3.435, 12.165], [7.151, 5.95, 8.412], [3.136, 3.356, 7.421], [10.01, 7.955, 13.49], [9.757, 3.975, 6.509], [4.45, 3.586, 16.169], [4.71, 3.02, 7.393], [3.906, 2.329, 11.166], [1.918, 4.325, 9.634], [0.182, 9.459, 6.471], [2.316, 7.725, 6.174], [6.136, 0.165, 8.141], [9.752, 8.157, 6.134], [8.655, 4.036, 7.698], [6.038, 0.501, 6.581], [1.08, 9.081, 11.518], [9.465, 2.635, 5.704], [1.886, 4.772, 11.209], [4.958, 1.707, 6.455], [1.26, 6.576, 5.754], [10.224, 6.617, 6.319], [4.464, 8.862, 10.913], [10.286, 0.511, 12.958], [5.383, 2.577, 10.513], [4.226, 1.365, 18.113], [5.891, 5.716, 7.423], [1.317, 1.88, 8.722], [0.708, 3.971, 7.226], [5.73, 10.411, 9.676], [1.096, 0.678, 13.951], [0.189, 0.71, 8.881], [9.818, 6.382, 7.89], [7.318, 8.02, 13.484], [0.458, 9.828, 8.047], [9.933, 0.17, 5.755], [8.532, 6.655, 11.726], [9.016, 1.282, 6.472], [3.064, 5.642, 11.843], [6.062, 6.858, 6.249], [10.269, 0.582, 10.402], [9.345, 1.273, 8.092], [4.539, 5.926, 8.314], [6.074, 8.972, 10.424], [2.402, 7.455, 7.784], [8.838, 9.324, 11.65], [9.585, 5.311, 5.581], [10.324, 10.034, 11.625], [3.683, 7.641, 10.142], [4.741, 8.423, 7.835], [4.206, 8.538, 12.438], [7.133, 7.504, 15.032], [5.104, 2.772, 8.937], [8.683, 8.01, 12.59], [5.697, 9.625, 5.758], [1.774, 3.389, 8.291], [0.561, 5.715, 11.521], [5.662, 4.224, 6.823], [6.332, 2.676, 14.749], [3.788, 7.325, 8.591], [4.122, 10.251, 10.076], [4.787, 4.934, 23.844], [8.287, 10.187, 23.863], [6.537, 2.27, 22.748], [8.287, 1.155, 22.47], [1.119, 8.512, 17.114], [6.887, 7.341, 18.057], [6.538, 8.892, 24.232], [4.788, 3.681, 22.26], [8.291, 8.936, 22.277], [9.085, 3.641, 15.925], [0.749, 1.791, 15.055], [6.535, 6.082, 24.277], [6.534, 0.836, 24.284], [1.082, 6.619, 15.151], [2.166, 9.789, 19.567], [1.356, 5.578, 20.399], [4.123, 10.028, 20.41], [10.437, 8.394, 15.478], [6.55, 7.252, 20.7], [4.787, 1.154, 22.462], [2.216, 6.485, 16.923], [1.229, 1.181, 19.912], [4.786, 10.189, 23.859], [1.286, 1.155, 22.463], [1.287, 4.936, 23.85], [8.482, 3.555, 20.145], [4.789, 8.934, 22.276], [5.036, 7.658, 17.318], [8.285, 4.934, 23.848], [7.988, 2.734, 18.329], [3.037, 0.838, 24.28], [3.505, 7.883, 16.02], [9.158, 8.16, 18.486], [5.868, 10.646, 20.117], [3.038, 7.524, 22.757], [10.033, 3.642, 24.223], [10.112, 2.309, 20.548], [1.943, 4.496, 16.675], [6.136, 1.655, 18.902], [0.549, 8.597, 19.159], [10.04, 8.895, 24.233], [8.261, 6.821, 19.822], [4.067, 6.02, 17.852], [8.593, 7.442, 15.763], [8.288, 6.41, 22.464], [10.036, 2.273, 22.752], [9.817, 5.121, 20.151], [10.038, 7.526, 22.758], [3.039, 6.083, 24.278], [2.96, 6.858, 20.714], [3.115, 1.342, 20.692], [10.186, 7.536, 20.666], [2.344, 1.062, 12.971], [3.038, 3.643, 24.215], [1.282, 3.682, 22.266], [10.038, 0.838, 24.284], [3.037, 2.272, 22.746], [8.286, 3.683, 22.263], [4.1, 1.073, 15.27], [10.037, 6.083, 24.278], [1.288, 6.407, 22.464], [5.244, 3.598, 18.593], [1.287, 8.933, 22.276], [7.86, 9.09, 17.292], [1.287, 10.189, 23.859], [6.538, 7.525, 22.756], [6.536, 3.64, 24.217], [3.299, 3.3, 17.897], [6.724, 2.587, 20.638], [2.644, 4.251, 19.62], [4.788, 6.408, 22.459], [3.037, 8.895, 24.23], [10.33, 10.524, 18.963], [6.851, 4.302, 16.744], [9.298, 9.95, 16.093], [5.573, 5.722, 12.537], [4.406, 9.036, 18.508], [1.373, 9.703, 14.606], [1.604, 1.952, 18.107], [6.32, 6.127, 15.12], [7.856, 2.066, 12.81], [7.271, 0.369, 17.741], [9.654, 1.566, 17.158], [2.082, 7.672, 12.924], [7.382, 5.099, 19.325], [9.235, 4.263, 12.698], [3.021, 10.317, 16.83], [1.221, 6.594, 18.665], [4.952, 5.353, 20.197], [6.34, 8.673, 15.868], [0.358, 4.225, 14.821]]}, "run_times": ["melt and quench of 2 cells with the learned potential PET-MAD, 64 runs (163 atoms): 2,052 to 6,384 s each on 4 vCPUs (AMD EPYC, Intel Xeon).", "r²SCAN relaxation, 128 runs (163 atoms): 150 to 1,364 s each on 16 vCPUs (AMD EPYC, Intel Xeon).", "HSE06 single point, 4 runs (163 atoms): 572 to 714 s each on 16 vCPUs (AMD EPYC)."]}